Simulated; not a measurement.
{"formula": "MgMnSbO6", "space_group": "P-31c", "property": "magnetocrystalline anisotropy and orbital moments", "method": {"name": "r²SCAN with spin–orbit coupling, by second variation with a local stand-in for r²SCAN's exchange–correlation kernel in the spins' response", "program": "dft", "known_error": "On 20 ferromagnetic metals in our tests, given their measured structures and orders, it had the measured easy direction for 15 and the anisotropy constant within a factor of two for 10, but another order can reverse its sign."}, "notes": ["The finest k-mesh has 2,560 points, with 113 empty bands and a smearing of 0.1 eV.", "The remaining notes are on the crystal's structure and ground state.", "r²SCAN+U can choose the wrong magnetic order, or give one to a crystal that really has none."], "caution": "The crystal's structure or ground state is in some doubt; see the notes after the results.", "values": {"anisotropy_constant_MJ_per_m3": null}, "structure": {"cell": {"a": 5.049, "c": 8.756}, "sites": [["Mg", "2b", 0, 0, 0], ["Mn", "2c", "1/3", "2/3", 0.25], ["Sb", "2d", "2/3", "1/3", 0.25], ["O", "12i", 0.0133, 0.3585, 0.1319]], "relaxed_in": "r²SCAN+U (U = 1.7 eV on Mn)", "starting_structure": "a calculated one from the Alexandria database"}, "ground_state": {"method": "r²SCAN+U", "program": "dft", "energy_above_hull_meV_per_atom": 150, "magnetic_order": "ferromagnetic"}, "notes_on_the_results": {"notes": ["None of the figures below is given as a value, since it is an oxide or a halide that comes out as a metal, which is often false and then spoils the anisotropy.", "Spin–orbit coupling is added to the collinear state by second variation. In r²SCAN the spin moments within atomic spheres are Mn 2.37, O −0.12 μB. This calculation leaves out the U, so its moments and gap differ from the ground state's. The net spin moment gives μ₀M = 0.24 T.", "The easy axis comes out as c. Spins at right angles to it, along [1 −1 0], cost 0.0244 meV per magnetic atom more, so K = 0.040 MJ/m³, to within about 0.001 from the k-points and their smearing.", "Orbital moments within atomic spheres, in second variation, with the spins along c and then along [1 −1 0], and positive where parallel to the atom's spin: Mn −0.015 and −0.017 μB.", "The remaining notes are on the crystal's structure and ground state.", "The crystal comes out as a metal with its U, which suits insulators: a U favours moments, and an order of charges or orbitals that would open a gap can be missed."]}, "run_times": {"this_property": ["r²SCAN single point with force-theorem magnetic anisotropy, 2 runs (18 atoms, 320 k-points, spin-polarised): 43 s and 1.8 min (2,560-point k-mesh for the non-self-consistent bands) on 16 vCPUs (AMD EPYC).", "pymatgen, Ewald sums of magnetic dipoles: 1 s on 4 vCPUs (AMD EPYC).", "Together these used 41 vCPU-minutes."]}}